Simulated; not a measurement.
{"formula": "VSbO2Cl", "space_group": "P2_1/m", "property": "Bader charges", "method": {"name": "r²SCAN+U (U = 1 eV on V), with Bader's analysis of the density", "program": "our DFT code", "known_error": "In our tests on over 100 crystals, our DFT code's and VASP's mean charges of an element differed by 0.01 e in the median, and by about 0.3 e at most, in perchlorates, where our DFT code's match a calculation with all the electrons."}, "notes": ["A Bader charge is not an oxidation state: in a salt it's usually smaller, and in an alloy it also counts how the atoms share the space.", "Our own script averages the atoms' charges, and gives any maximum of the density on a bond between two like atoms of a non-metal or metalloid to those atoms.", "The values leave out spin–orbit coupling.", "The remaining notes are on the crystal's structure and ground state.", "In our tests on oxides, the gap in r²SCAN with a U missed measured ones by 0.5 eV on average, and was about as often too wide as too narrow.", "r²SCAN+U can choose the wrong magnetic order, or give one to a crystal that really has none."], "values": {"mean_charges_e": {"V": 1.49, "Sb": 1.92, "O": -1.34, "Cl": -0.74}, "mean_basin_volumes_Å3": {"V": 10.5, "Sb": 18.2, "O": 12.9, "Cl": 25.1}}, "structure": {"cell": {"a": 5.127, "b": 4.22, "c": 7.383, "beta": 94.45}, "sites": [["V", "2e", 0.0261, 0.25, 0.3741], ["Sb", "2e", 0.2241, 0.25, 0.9046], ["O", "2e", 0.0136, 0.25, 0.6652], ["O", "2e", 0.932, 0.25, 0.0842], ["Cl", "2e", 0.5043, 0.25, 0.3301]], "relaxed_in": "r²SCAN+U (U = 1 eV on V)", "starting_structure": "a calculated one from the Open Quantum Materials Database"}, "ground_state": {"method": "r²SCAN+U", "program": "our DFT code", "energy_above_hull_meV_per_atom": 190, "magnetic_order": "antiferromagnetic"}, "run_times": {"this_property": ["Our DFT code, r²SCAN+U single point with Bader charges (10 atoms, 240 k-points, spin-polarised): 42 s on 16 vCPUs (Intel Xeon)."]}}